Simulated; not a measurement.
{"formula": "KBe2InF8", "space_group": "C2/m", "property": "refractive index and optical absorption", "method": {"name": "r²SCAN by independent particles, moved to HSE06's gap, without excitons, local fields, phonons or spin–orbit coupling", "program": "dft", "known_error": "In our tests on 54 crystals with direct gaps over 1.2 eV, it missed the refractive index measured below the gap by 3% on average, while Abbe numbers were about a quarter too high, and absorption near the edge was often only half the measured."}, "notes": ["The onsets rest on HSE06's gap, which is too narrow in such halides, and leave out excitons, which lower a real edge and so take back part of that error. In our tests on five, that gap lay from 1.5 eV under the measured edge of absorption to 0.3 above it.", "The remaining notes are on the crystal's structure and ground state.", "The gap of a halide in r²SCAN is typically 25 to 35% too narrow, by our tests."], "structure": {"cell": {"a": 8.114, "b": 5.373, "c": 7.923, "beta": 94.15}, "sites": [["K", "2a", 0, 0, 0], ["Be", "4i", 0.3758, 0, 0.715], ["In", "2c", 0, 0, 0.5], ["F", "4i", 0.2529, 0, 0.5513], ["F", "4i", 0.3022, 0, 0.8797], ["F", "8j", 0.0134, 0.2617, 0.3075]], "relaxed_in": "r²SCAN", "starting_structure": "a calculated one from the Alexandria database"}, "values": {"refractive_index_at_long_wavelengths": 1.36, "electronic_permittivity": 1.86, "refractive_index_at_589_nm": 1.37, "refractive_index_at_589_nm_by_polarisation": {"along b": 1.37, "perpendicular to the bc plane": 1.37, "along c": 1.38}, "birefringence_at_long_wavelengths": 0.01, "birefringence_at_589_nm": 0.011, "abbe_number": 100, "onset_of_direct_absorption_at_1_per_μm_eV": 7.53, "onset_above_band_gap_eV": 0.19, "onset_of_direct_absorption_at_10_per_μm_eV": 8.57, "direct_absorption_at_589_nm_per_μm": 0, "efficiency_of_an_ideal_solar_cell_0.5_μm_thick_by_direct_absorption_percent": 0.0}, "ground_state": {"method": "r²SCAN", "program": "dft", "energy_above_hull_meV_per_atom": 29, "magnetic_order": "none"}, "notes_on_the_results": {"notes": ["Every transition is moved up by 1.47 eV, which makes the least direct gap 7.39 eV, as in HSE06. The band gap in HSE06 is 7.34 eV, and without phonons nothing is absorbed between the two.", "The transition across r²SCAN's least direct gap, at Γ, is weak: its Kane energy 2|p|²/m is 0.23 eV, as a mean over polarisations. The first transition at that point whose mean Kane energy is 1 eV or more lies 1.01 eV higher.", "Some polarisation reaches 1 per μm at 7.42 eV, and at 7.82 eV all of them do, a spread of 0.40 eV. The first polarisation lies along b and the last at 9° from c, 90° apart.", "Up to 14 eV, the mean ε₂, smoothed by 0.1 eV, has peaks of 0.63 at 9.7 eV and 1.2 at 12.6 eV."]}, "run_times": {"this_property": ["HSE06 single point with band energies (12 atoms, 30 k-points, bands at 4 k-points): 7 s on 16 vCPUs (AMD EPYC).", "r²SCAN single point with independent-particle optics (12 atoms, 96 k-points, 24-point k-mesh for the optics, 81 bands, k·p interpolation between the k-points): 21 s on 4 vCPUs (Intel Xeon).", "r²SCAN single point with independent-particle optics (12 atoms, 96 k-points, 1 k-point for the optics, 26 empty bands): 9 s on 4 vCPUs (Intel Xeon).", "Together these used 3.9 vCPU-minutes."]}}